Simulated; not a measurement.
{"reaction": "[Ba(H₂O)₉]²⁺ + C₂H₄O₇P₂⁴⁻ ⇌ [Ba(C₂H₄O₇P₂)(H₂O)₄]²⁻ + 5 H₂O", "what": "Binding of C₂H₄O₇P₂⁴⁻, to give Ba(II) with 1 × 1-hydroxyethane-1,1-diphosphonate, at a net charge of −2", "ligand": {"name": "1-hydroxyethane-1,1-diphosphonate", "as_a_neutral_molecule": "C₂H₈O₇P₂", "SMILES_without_its_movable_protons,_and_with_its_donors_numbered": "[O-:1]P([O-:2])(=[O:3])C(C)([O-:7])P([O-:4])([O-:5])=[O:6]"}, "about": "An equilibrium in water at 25 °C and infinite dilution, of the sort that decides what wet etches, cleans and polishes dissolve and keep in solution. A complex here has one central atom, and is given in its lowest form found, with whatever number of bound waters that has. Ions and ligands are crossed to fill series, so many of these species would really precipitate, polymerise or react further, or form too slowly to be seen, and none of that is considered.", "series": ["Binding of C₂H₄O₇P₂⁴⁻, to give M(II) with 1 × 1-hydroxyethane-1,1-diphosphonate, at a net charge of −2", "Binding of L, with a charge of −4, to give Ba(II) with 1 × L, at a net charge of −2", "Binding of C₂H₄O₇P₂⁴⁻, to give Ba(II) with n × 1-hydroxyethane-1,1-diphosphonate, at a net charge of +2 − 4n"], "method": {"solvent": "There are two models of the water, both inside a continuum. The fuller one gives each solute 12 explicit outer waters, beyond any that are bound to its centre. The other has no outer waters. The continuum has no hydrogen bonds, and hydrates small or highly charged ions too weakly, so without outer waters a reaction that neutralises charge is often too favourable by many powers of ten.", "structures": "The learned potential OrbMol-v2, with a cheap continuum and corrections from DFT, searched the number of bound waters, the donors, the protons' places, the shape and the conformation. The lowest forms were then relaxed in B3LYP-D4 by PySCF, in C-PCM water with SMD's radii, with def2-SVP on H to F, def2-TZVP on heavier atoms (less the main groups' f functions), and diffuse functions on N, chalcogens and halogens. They were ranked by their free energy in ωB97M-V, the main method, less 8 kJ/mol for each bound water, which is our estimate of its gain from outer waters. The lowest was given outer waters, as were any close second and any likely form with one or two more bound waters, which may last only among outer ones. The lowest of those was then taken, by that method and the potential's vibrations, or by DFT's own where those were in doubt. It's used in every method. The model with no outer waters uses the form from which that cluster was begun, which needn't be its own lowest. Except under its clusters, a species is described below as it is with no outer waters.", "outer_waters": "The learned potential searched about 250 arrangements of the outer waters on that form, and B3LYP-D4 relaxed the whole of the likeliest cluster in which the solute keeps its protons and ligands. Its vibrations are from one-sided differences of DFT's forces, less the potential's estimate of their anharmonic error. A solute X has the chemical potential of X(H₂O)₁₂, less that of (H₂O)₁₂ at a twelfth of the liquid's concentration. One minimum so stands for the liquid's many arrangements. Bound waters may come off as it relaxes, which leaves more than 12 outer ones, and those further ones are subtracted at water's own chemical potential. The solute's conformation isn't searched again among the waters, so it may keep an inner hydrogen bond that they would really open. A free ligand, or an ion with only water's ligands, usually has the mean of two or three independent searches. Any CCSD(T) value with outer waters is ωB97M-V's, plus what CCSD(T) changes in the reaction without them, in which each proton is for this counted as H₃O⁺ less H₂O. There is none if a species has another form among the waters.", "free_energies": "All methods share the terms for nuclear motion: a rigid rotor with B3LYP-D4's unscaled harmonic vibrations, from differences of its forces, with Grimme's free-rotor entropy for modes under about 100 cm⁻¹. Small imaginary wavenumbers, which waters' nearly free turns often give, count as real. The terms include the spin's multiplicity and the symmetry number, which for a complex and its clusters is that of its donors on the nearest ideal polyhedron, halved if it's chiral and its ligand isn't. A linear complex has the whole molecule's, if that is larger. Other forms, conformers and orbital degeneracy aren't counted. Solutes are at 1 mol/L, and water is the pure liquid.", "energies": "Final energies are single points by PySCF, in the def2-TZVPD basis with density fitting, in SMD's continuum of water at 25 °C, with SMD18's radii for Br and I and at least 2 Å for each metal. Elements past Kr have def2's scalar-relativistic core potentials, and there is no other relativity, no spin–orbit coupling and no counterpoise correction. The second continuum is C-PCM, with 1.2 times the van der Waals radii (1.32 Å for H, and at least 2.4 Å for metals) and no surface tensions. The values in a vacuum are on the same structures. There most ions with two or more negative charges don't bind their last electrons, which only the basis holds in. Ba's radius in SMD is set to 2.68 Å, from Mantina and colleagues (doi:10.1021/jp8111556), in place of PySCF's default of 2.49 Å.", "water": "With outer waters, a water molecule's chemical potential is the step from (H₂O)₁₂ to (H₂O)₁₃, by the means of about 16 searches of each. Without them, it's that of one molecule in the continuum, at 55.34 mol/L.", "properties": "Charges, spins and Wiberg's bond orders are of ωB97M-V's orbitals in SMD, in intrinsic atomic orbitals that are built on the free atoms' Hartree–Fock orbitals. The frontier levels are that calculation's too, where the lowest empty one is often a diffuse state, and the dipole is about the centre of mass.", "tests": "Of 464 species that were searched again with twice the starts, 13 came out over 14 kJ/mol lower with outer waters, which is 2.5 powers of ten in a constant, and 13 as much higher. The largest fall was 25 kJ/mol. Of 925 searches of outer waters on ions that had several, 1 ended over 25 kJ/mol above their middle one, or the lower of two. Such a stray is left out, but wouldn't be noticed in a complex with a ligand, which nearly always has only one. In 189 reactions with no outer waters, ωB97M-V/def2-QZVPPD was 2.9 kJ/mol from the main method on average (4.2% of their free energies' mean size). In 189 reactions with no outer waters, ωB97M-V by Psi4 was 0.9 kJ/mol from the main method on average (1.3% of their free energies' mean size).", "runs": "The runs below include those on rival forms, whose warnings needn't apply to the forms that are used."}, "results": [{"model": "with 12 outer waters", "equation": "[Ba(H₂O)₉]²⁺ + C₂H₄O₇P₂⁴⁻ ⇌ [Ba(C₂H₄O₇P₂)(H₂O)₄]²⁻ + 5 H₂O", "known_error": "Against 553 binding constants that were measured, or follow from measured constants, ωB97M-V's values with 12 outer waters were 2.5 powers of ten off on average (50% of their mean size), with a mean error of +1.8. The other methods' average misses were: PBE0-D3(BJ) 3.3, r²SCAN-D4 2.9, CCSD(T) 2.5 (on 131). Between like-charged cases that differ only in the ion or the ligand, the 2741 changes were off by 67% of their measured mean size, and 92% of the 1754 of a power of ten or more had the right sign. Within one oxidation state, the 2708 changes were off by 67% of their measured mean size, and 92% of the 1736 of a power of ten or more had the right sign. The check of ωB97M-V, whose marks were 2 powers of ten, 50% and 85%, was missed. For the 172 with a ligand that we class, like this one, as binding by two donors, the mean error was +2.3, with a standard deviation of 1.8. For the 20 with this case's charges, the mean error was +9.3, with a standard deviation of 4.6. For the 10 with this ion, the mean error was +0.8, with a standard deviation of 3.5. For the 5 with this ligand, the mean error was +2.5, with a standard deviation of 1.8.", "scatter": "Independent searches of one solute's outer waters scatter by about 6 kJ/mol, which here is a standard deviation of about 1.4 in the value.", "log₁₀ K of binding": {"ωB97M-V": 4.6, "PBE0-D3(BJ)": 9.1, "r²SCAN-D4": 6.4}, "agreement": "The 3 methods agree in sign, and span 4.5, or 98% of ωB97M-V's value. They share the structures and the model of the water, whose errors aren't in that spread."}, {"model": "with no outer waters", "equation": "[Ba(H₂O)₉]²⁺ + C₂H₄O₇P₂⁴⁻ ⇌ [Ba(C₂H₄O₇P₂)(H₂O)₄]²⁻ + 5 H₂O", "known_error": "Against 553 binding constants that were measured, or follow from measured constants, ωB97M-V's values with no outer waters were 9.3 powers of ten off on average (185% of their mean size), with a mean error of +9.3. The other methods' average misses were: PBE0-D3(BJ) 10.0, r²SCAN-D4 10.1, LC-ωPBE-D3(BJ) 10.4, CCSD(T) 9.1 (on 188). Between like-charged cases that differ only in the ion or the ligand, the 2741 changes were off by 121% of their measured mean size, and 93% of the 1754 of a power of ten or more had the right sign. Within one oxidation state, the 2708 changes were off by 120% of their measured mean size, and 93% of the 1736 of a power of ten or more had the right sign. The check of ωB97M-V, whose marks were 2 powers of ten, 50% and 85%, was missed. For the 172 with a ligand that we class, like this one, as binding by two donors, the mean error was +9.8, with a standard deviation of 4.6. For the 20 with this case's charges, the mean error was +22.1, with a standard deviation of 4.2. For the 10 with this ion, the mean error was +4.3, with a standard deviation of 5.2. For the 5 with this ligand, the mean error was +17.5, with a standard deviation of 4.3.", "log₁₀ K of binding": {"ωB97M-V": 17.7, "PBE0-D3(BJ)": 19.7, "r²SCAN-D4": 17.9, "LC-ωPBE-D3(BJ)": 19.8}, "agreement": "The 4 methods agree in sign, and span 2.1, or 12% of ωB97M-V's value. They share the structures and the model of the water, whose errors aren't in that spread.", "in_another_continuum": {"ωB97M-V in C-PCM": 25.8}}], "free_energy's_parts_kJ_per_mol": {"ωB97M-V energy in a vacuum": -2610.2, "ωB97M-V SMD solvation": 2571.4, "B3LYP-D4 nuclear motion, with spin and symmetry": -61.9, "total with no outer waters": -100.8, "ωB97M-V change to the model with outer waters": 74.8, "total with 12 outer waters": -26.0}, "species": [{"species": "[Ba(H₂O)₉]²⁺", "spin": "singlet", "coordination_number": 9, "shape": "tricapped trigonal prismatic", "bonds_to_the_centre": [{"donor": "H₂O", "B3LYP-D4_lengths_Å": [2.837, 2.84, 2.84, 2.843, 2.843, 2.843, 2.853, 2.855, 2.857], "ωB97M-V_bond_orders": [0.04, 0.04, 0.04, 0.04, 0.04, 0.04, 0.04, 0.04, 0.04]}], "ωB97M-V_charges_e": {"Ba": 1.83, "H₂O, on average": 0.02}, "most_positive_proton": {"on": "O", "ωB97M-V_charge_e": 0.421, "B3LYP-D4_bond_length_Å": 0.969}, "ωB97M-V_levels_eV": {"highest filled": -11.929, "lowest empty": 0.195}, "ωB97M-V_dipole_D": 3.7, "ωB97M-V_SMD_solvation_energy_kJ_per_mol": -777.5, "B3LYP-D4_zero_point_energy_kJ_per_mol": 541.3, "B3LYP-D4_symmetric_stretch_of_the_bonds_to_the_centre_cm⁻¹": 205, "symmetry_number": 6, "searched": {"relaxations by the learned potential": 132, "constitutions ranked by DFT": 6, "forms that DFT began to relax": 6}, "other_forms": [{"form": "[Ba(H₂O)₈]²⁺", "spin": "singlet", "shape": "square antiprismatic", "donors": {"H₂O": 8}, "free_energy_above_it_with_no_outer_waters_kJ_per_mol": {"ωB97M-V": -0.6, "PBE0-D3(BJ)": -3.5, "r²SCAN-D4": 1.4, "LC-ωPBE-D3(BJ)": -4.7}}, {"form": "[Ba(H₂O)₇]²⁺", "spin": "singlet", "shape": "capped trigonal prismatic", "donors": {"H₂O": 7}, "free_energy_above_it_with_no_outer_waters_kJ_per_mol": {"ωB97M-V": 2.5, "PBE0-D3(BJ)": -2.9, "r²SCAN-D4": 5.3, "LC-ωPBE-D3(BJ)": -4.9}}], "forms_compared_with_outer_waters": {"about": "Each is from its own search, and as DFT left it. Their free energies are by ωB97M-V and the learned potential's vibrations, and are unsure by about 10 kJ/mol. ", "forms": [{"form": "[Ba(H₂O)₉]²⁺", "spin": "singlet", "shape": "capped square antiprismatic", "donors": {"H₂O": 9}, "free_energy_kJ_per_mol": 0}, {"form": "[Ba(H₂O)₈]²⁺", "spin": "singlet", "shape": "square antiprismatic", "donors": {"H₂O": 8}, "free_energy_kJ_per_mol": 4}]}, "its_clusters_with_outer_waters": [{"hydrogen_bonds_given_to_the_outer_waters": 17, "hydrogen_bonds_taken_from_them": 6, "ωB97M-V_charge_on_them_e": 0.55, "B3LYP-D4_bonds_to_the_centre_Å": {"H₂O": [2.805, 2.842, 2.847, 2.872, 2.889, 2.909, 2.936, 2.967, 2.967]}, "ωB97M-V_chemical_potential_less_that_with_no_outer_waters_kJ_per_mol": 20.3}, {"hydrogen_bonds_given_to_the_outer_waters": 15, "hydrogen_bonds_taken_from_them": 7, "ωB97M-V_charge_on_them_e": 0.37, "B3LYP-D4_bonds_to_the_centre_Å": {"H₂O": [2.824, 2.869, 2.894, 2.898, 2.91, 2.918, 2.924, 2.926, 2.927]}, "ωB97M-V_chemical_potential_less_that_with_no_outer_waters_kJ_per_mol": 21.2}]}, {"species": "C₂H₄O₇P₂⁴⁻", "spin": "singlet", "the_ligands'_movable_protons_are_on": {"alcohol O": 1}, "most_positive_proton": {"on": "O", "ωB97M-V_charge_e": 0.375, "B3LYP-D4_bond_length_Å": 0.977}, "ωB97M-V_most_negative_donor's_charge_e": -1.23, "ωB97M-V_levels_eV": {"highest filled": -8.536, "lowest empty": 1.24}, "ωB97M-V_dipole_D": 9.44, "ωB97M-V_SMD_solvation_energy_kJ_per_mol": -3119.6, "B3LYP-D4_zero_point_energy_kJ_per_mol": 216.3, "symmetry_number": 1, "searched": {"relaxations by the learned potential": 264, "constitutions ranked by DFT": 2, "forms that DFT began to relax": 5}, "its_clusters_with_outer_waters": [{"hydrogen_bonds_given_to_the_outer_waters": 0, "hydrogen_bonds_taken_from_them": 15, "ωB97M-V_charge_on_them_e": -1.2, "ωB97M-V_chemical_potential_less_that_with_no_outer_waters_kJ_per_mol": -110.8}, {"hydrogen_bonds_given_to_the_outer_waters": 0, "hydrogen_bonds_taken_from_them": 14, "ωB97M-V_charge_on_them_e": -1.15, "ωB97M-V_chemical_potential_less_that_with_no_outer_waters_kJ_per_mol": -105.7}, {"hydrogen_bonds_given_to_the_outer_waters": 0, "hydrogen_bonds_taken_from_them": 15, "ωB97M-V_charge_on_them_e": -1.21, "ωB97M-V_chemical_potential_less_that_with_no_outer_waters_kJ_per_mol": -111.9}]}, {"species": "[Ba(C₂H₄O₇P₂)(H₂O)₄]²⁻", "spin": "singlet", "coordination_number": 7, "shape": "distorted capped trigonal prismatic", "opposite_each_other": ["H₂O and H₂O", "H₂O and phosphoryl O of C₂H₄O₇P₂"], "bonds_to_the_centre": [{"donor": "phosphoryl O of C₂H₄O₇P₂", "B3LYP-D4_lengths_Å": [2.636, 2.722, 2.816], "ωB97M-V_bond_orders": [0.06, 0.05, 0.04]}, {"donor": "H₂O", "B3LYP-D4_lengths_Å": [2.794, 2.795, 2.809, 2.974], "ωB97M-V_bond_orders": [0.04, 0.04, 0.04, 0.03]}], "ωB97M-V_charges_e": {"Ba": 1.83, "C₂H₄O₇P₂": -3.75, "H₂O, on average": -0.02}, "the_ligands'_movable_protons_are_on": {"alcohol O": 1}, "most_positive_proton": {"on": "O", "ωB97M-V_charge_e": 0.425, "B3LYP-D4_bond_length_Å": 0.97}, "ωB97M-V_levels_eV": {"highest filled": -8.934, "lowest empty": 0.403}, "ωB97M-V_dipole_D": 38.21, "ωB97M-V_SMD_solvation_energy_kJ_per_mol": -1171.8, "B3LYP-D4_zero_point_energy_kJ_per_mol": 464.3, "symmetry_number": 0.5, "searched": {"relaxations by the learned potential": 308, "constitutions ranked by DFT": 32, "forms that DFT began to relax": 9}, "other_forms": [{"form": "[Ba(C₂H₄O₇P₂)(H₂O)₆]²⁻", "spin": "singlet", "shape": "dodecahedral", "donors": {"phosphoryl O of C₂H₄O₇P₂": 2, "H₂O": 6}, "the_ligands'_movable_protons_are_on": {"alcohol O": 1}, "free_energy_above_it_with_no_outer_waters_kJ_per_mol": {"ωB97M-V": 14.2, "PBE0-D3(BJ)": 12.5, "r²SCAN-D4": 8.9, "LC-ωPBE-D3(BJ)": 18.1}}, {"form": "[Ba(C₂H₅O₇P₂)(OH)(H₂O)₅]²⁻", "spin": "singlet", "shape": "dodecahedral", "donors": {"phosphoryl O of C₂H₅O₇P₂": 2, "OH": 1, "H₂O": 5}, "the_ligands'_movable_protons_are_on": {"phosphoryl O": 1, "alcohol O": 1}, "free_energy_above_it_with_no_outer_waters_kJ_per_mol": {"ωB97M-V": 26.0, "PBE0-D3(BJ)": 15.0, "r²SCAN-D4": 10.6, "LC-ωPBE-D3(BJ)": 27.4}}], "B3LYP-D4_harmonic_wavenumbers_cm⁻¹": "21i 7 19 23 31 32 38 50 55 75 82 95 112 120 131 140 148 151 167 188 193 197 202 217 226 230 254 257 282 283 293 297 305 310 340 396 453 462 477 487 522 539 542 547 631 738 783 893 898 934 969 1016 1037 1050 1058 1084 1093 1133 1321 1371 1437 1443 1573 1576 1579 1654 3028 3105 3129 3193 3476 3596 3766 3766 3766 3844 3846 3846", "B3LYP-D4_atoms_Å": "Ba 0.000 0.000 0.000; O -0.228 0.560 -2.654; P 0.175 -0.818 -3.209; O -0.515 -1.163 -4.520; O -0.042 -1.874 -2.102; C 2.008 -0.788 -3.542; C 2.433 -2.078 -4.257; O 2.237 0.339 -4.432; P 3.120 -0.501 -2.049; O 2.390 0.398 -1.039; O 3.458 -1.862 -1.427; O 4.329 0.193 -2.685; H 2.172 -2.968 -3.667; H 1.931 -2.151 -5.233; H 3.522 -2.090 -4.429; O 1.377 -2.635 0.065; O -1.678 -1.839 1.302; O 1.181 1.408 2.106; O -2.262 1.641 0.029; H 3.155 0.620 -4.246; H 2.246 -2.388 -0.360; H 0.805 -2.666 -0.737; H -2.646 -1.825 1.250; H -1.445 -2.780 1.346; H 2.074 1.786 2.093; H 0.796 1.697 2.948; H -2.738 1.998 0.795; H -2.540 2.192 -0.719", "forms_compared_with_outer_waters": {"about": "Each is from its own search, and as DFT left it. Their free energies are by ωB97M-V and B3LYP-D4's vibrations, since the learned potential's were in doubt here.", "forms": [{"form": "[Ba(C₂H₄O₇P₂)(H₂O)₄]²⁻", "spin": "singlet", "shape": "capped trigonal prismatic", "donors": {"phosphoryl O of C₂H₄O₇P₂": 3, "H₂O": 4}, "the_ligands'_movable_protons_are_on": {"alcohol O": 1}, "free_energy_kJ_per_mol": 0}, {"form": "[Ba(C₂H₄O₇P₂)(H₂O)₆]²⁻", "spin": "singlet", "shape": "square antiprismatic", "donors": {"phosphoryl O of C₂H₄O₇P₂": 2, "H₂O": 6}, "the_ligands'_movable_protons_are_on": {"alcohol O": 1}, "free_energy_kJ_per_mol": 8}, {"form": "[Ba(C₂H₄O₇P₂)(H₂O)₆]²⁻", "spin": "singlet", "shape": "dodecahedral", "donors": {"phosphoryl O of C₂H₄O₇P₂": 2, "H₂O": 6}, "the_ligands'_movable_protons_are_on": {"alcohol O": 1}, "free_energy_kJ_per_mol": 13}]}, "its_clusters_with_outer_waters": [{"hydrogen_bonds_given_to_the_outer_waters": 3, "hydrogen_bonds_taken_from_them": 10, "ωB97M-V_charge_on_them_e": -0.58, "B3LYP-D4_bonds_to_the_centre_Å": {"phosphoryl O of C₂H₄O₇P₂": [2.681, 2.78, 2.791], "H₂O": [2.798, 2.825, 2.844, 2.868]}, "ωB97M-V_chemical_potential_less_that_with_no_outer_waters_kJ_per_mol": -59.1}], "the_first_cluster's_B3LYP-D4_atoms_Å": "Ba 0.000 0.000 0.000; O -0.386 0.433 -2.719; P 0.490 -0.728 -3.217; O -0.032 -1.352 -4.513; O 0.661 -1.745 -2.075; C 2.187 -0.063 -3.572; C 3.009 -1.094 -4.356; O 1.995 1.124 -4.375; P 3.120 0.451 -2.040; O 2.148 1.172 -1.096; O 3.698 -0.802 -1.376; O 4.200 1.396 -2.585; H 3.061 -2.054 -3.824; H 2.549 -1.266 -5.340; H 4.036 -0.732 -4.513; O 2.300 -1.426 0.812; O -2.230 -1.403 1.072; O 0.577 1.691 2.153; O -1.991 2.064 -0.057; H 2.831 1.620 -4.353; H 2.880 -1.259 0.013; H 2.257 -2.389 0.900; H -2.372 -1.400 2.031; H -2.314 -2.360 0.793; H 0.671 2.642 1.884; H 0.020 1.702 2.946; H -2.019 2.640 0.722; H -2.856 1.586 -0.070; O -1.162 -3.723 -2.168; H -0.456 -3.024 -2.084; H -1.795 -3.310 -2.800; O 0.905 4.222 1.225; H 0.103 4.762 1.288; H 1.040 4.070 0.250; O -4.008 0.243 -0.222; H -3.528 -0.439 0.308; H -4.918 0.263 0.108; O -2.430 -3.914 0.184; H -1.938 -4.552 0.724; H -1.944 -3.879 -0.689; O -3.088 0.208 -2.906; H -3.430 0.204 -1.988; H -2.105 0.322 -2.825; O 6.473 0.639 -3.740; H 7.156 1.229 -3.388; H 5.622 0.943 -3.312; O -2.584 -2.262 -4.090; H -2.940 -1.462 -3.639; H -1.676 -1.961 -4.349; O 0.450 -4.020 -4.753; H 0.333 -3.036 -4.716; H -0.004 -4.312 -3.944; O 1.309 3.676 -1.395; H 0.409 3.644 -1.795; H 1.614 2.727 -1.336; O -1.324 3.563 -2.285; H -1.749 4.430 -2.211; H -1.656 3.049 -1.512; O 3.614 4.029 -2.992; H 2.764 4.083 -2.506; H 3.871 3.081 -2.863; O 6.107 -1.737 -2.223; H 5.221 -1.436 -1.894; H 6.389 -0.986 -2.787"}], "run_times": ["a search by a learned potential (OrbMol-v2, with a cheap continuum), with single points and forces by B3LYP-D4 in C-PCM water in PySCF (31 atoms): 397 s on 8 vCPUs (Intel Xeon).", "relaxation of the likeliest forms by B3LYP-D4 in C-PCM water, in PySCF, 2 runs (15 to 31 atoms): 344 to 2,583 s each on 8 vCPUs (AMD EPYC).", "a search by a learned potential (OrbMol-v2, with a cheap continuum), with single points by B3LYP-D4 in C-PCM water in PySCF (3 atoms): 18 s on 8 vCPUs (AMD EPYC).", "relaxation of the likeliest forms by B3LYP-D4 in C-PCM water, in PySCF (3 atoms): 17 s on 4 vCPUs (AMD EPYC).", "vibrations by B3LYP-D4 in C-PCM water, in PySCF (3 atoms): 5 s on 4 vCPUs (AMD EPYC).", "def2-TZVPD single points in PySCF, in four functionals in SMD water, and in ωB97M-V also in C-PCM and a vacuum, 7 runs (3 to 31 atoms): 11 to 1,413 s each on 4 vCPUs (AMD EPYC, Intel Xeon).", "vibrations by B3LYP-D4 in C-PCM water, in PySCF, 4 runs (15 to 28 atoms): 218 to 1,017 s each on 16 vCPUs (AMD EPYC).", "a search of outer waters by a learned potential (OrbMol-v2, with a cheap continuum), 10 runs (51 to 73 atoms): 739 to 1,975 s each on 32 vCPUs (AMD EPYC, Intel Xeon).", "relaxation with outer waters by B3LYP-D4 in C-PCM water, in PySCF, 7 runs (51 to 64 atoms): 811 to 1,693 s each on 16 vCPUs (AMD EPYC, Intel Xeon).", "def2-TZVPD single points in PySCF, in three functionals in SMD water, 8 runs (51 to 64 atoms): 578 to 2,200 s each on 32 vCPUs (AMD EPYC, Intel Xeon).", "vibrations with outer waters by B3LYP-D4 in C-PCM water, in PySCF, 30 runs (51 to 73 atoms): 1,850 to 6,729 s each on 32 vCPUs (AMD EPYC, Intel Xeon).", "a search by a learned potential (OrbMol-v2, with a cheap continuum), with single points by B3LYP-D4 in C-PCM water in PySCF (15 atoms): 89 s on 16 vCPUs (Intel Xeon).", "a search by a learned potential (OrbMol-v2, with a cheap continuum), with single points and forces by B3LYP-D4 in C-PCM water in PySCF (40 atoms): 1,502 s on 16 vCPUs (AMD EPYC).", "relaxation of the likeliest forms by B3LYP-D4 in C-PCM water, in PySCF (40 atoms): 2,650 s on 16 vCPUs (AMD EPYC).", "def2-TZVPD single points in PySCF, in four functionals in SMD water, and in ωB97M-V also in C-PCM and a vacuum (40 atoms): 1,688 s on 16 vCPUs (Intel Xeon).", "def2-TZVPD single points in PySCF, in four functionals in SMD water, and in ωB97M-V also in C-PCM and a vacuum, 3 runs (28 to 34 atoms): 1,380 to 2,636 s each on 8 vCPUs (AMD EPYC, Intel Xeon).", "vibrations by B3LYP-D4 in C-PCM water, in PySCF, 3 runs (28 to 34 atoms): 677 to 2,613 s each on 32 vCPUs (AMD EPYC).", "a search for forms with more bound waters by a learned potential (OrbMol-v2, with a cheap continuum), with single points by B3LYP-D4 in C-PCM water in PySCF (37 atoms): 160 s on 16 vCPUs (AMD EPYC).", "relaxation with outer waters by B3LYP-D4 in C-PCM water, in PySCF, 3 runs (64 to 73 atoms): 2,698 to 4,511 s each on 32 vCPUs (AMD EPYC, Intel Xeon).", "def2-TZVPD single points in PySCF, in three functionals in SMD water, 2 runs (70 to 73 atoms): 1,207 to 1,338 s each on 60 vCPUs (AMD EPYC, Intel Xeon)."]}